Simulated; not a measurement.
{"formula": "SrPbBr4", "space_group": "P2/m", "property": "band gap", "method": {"name": "HSE06, without phonons or spin–orbit coupling, but for the values that name the coupling", "program": "dft", "known_error": "In our tests on ten halides of Tl or Pb, HSE06 without spin–orbit coupling missed the measured gap by 0.3 eV on average, either way."}, "notes": ["HSE06's band edges were sought on its k-mesh, at points where the ground state's bands lie at or near their edges, and where its own levels pointed to a narrower gap. So a place that symmetry doesn't fix is usually taken from those bands, and is only rough.", "The change that spin–orbit coupling makes to the gap is from HSE06 made self-consistent with it.", "In our tests on five halides of Tl or Pb, HSE06's gap with the coupling was 0.4 to 1.0 eV narrower than the measured one.", "Coordinates of k are in the reciprocal axes of the conventional cell."], "structure": {"cell": {"a": 6.194, "b": 4.473, "c": 7.765, "beta": 90.16}, "sites": [["Sr", "1a", 0, 0, 0], ["Pb", "1f", 0, 0.5, 0.5], ["Br", "2m", 0.2603, 0, 0.3338], ["Br", "2n", 0.2589, 0.5, 0.8328]], "relaxed_in": "r²SCAN+rVV10", "starting_structure": "a calculated one from the Alexandria database"}, "values": {"band_gap_eV": 4.05, "gap_type": "indirect", "valence_top_at": "zone-boundary point k = (0.5, 0.5, 0)", "conduction_bottom_at": "near k = (0.26, 0, −0.01)", "least_direct_gap_eV": 4.29, "least_direct_gap_at": "zone-boundary point k = (0, 0, 0.5)", "band_gap_with_spin_orbit_eV": 3.51, "least_direct_gap_with_spin_orbit_eV": 3.67}, "ground_state": {"method": "r²SCAN+rVV10", "program": "dft", "energy_above_hull_meV_per_atom": 50, "band_gap_eV": 3.55, "band_gap_with_spin_orbit_eV": 3.02, "magnetic_order": "none"}, "run_times": {"this_property": ["HSE06 single point with band energies, 2 runs (6 atoms): 8 s (18 k-points, bands at 4 k-points) and 12 s (45 k-points, bands at 9 k-points) on 16 vCPUs (Intel Xeon).", "HSE06+SOC single point with band energies (6 atoms, 18 k-points, bands at 4 k-points): 55 s on 16 vCPUs (Intel Xeon).", "Together these used 20 vCPU-minutes."]}}